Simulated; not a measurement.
{"formula": "MgFeV(P2O7)2", "space_group": "P1", "property": "orbital make-up of the electronic states", "method": {"name": "r²SCAN+U (U = 2.5 eV on Fe and 1 eV on V), with Löwdin's projections of the states", "program": "our DFT code", "known_error": "In our tests on eleven compounds of Cr to Ni, VASP's U, which acts on other orbitals than our DFT code's, gave the d states 1 to 9 points more of the valence edge, in one made the lowest empty state another band's, and moved the d states' centre up by up to 0.4 eV and the anion's p down by up to 0.6 in the five where those were compared, while another choice of orbitals often changes a share by 10 to 60% of itself."}, "notes": ["Our DFT code projects the states on free atoms' orbitals, made orthogonal by Löwdin's method, and our own script averages over energy, so counts and shares are approximate.", "A shell's centre is the mean energy of the middle 80% of its filled states, over all its element's atoms, and its marks are the means around their 10% and 90% points. Its count includes its share of the bonds, so a formally empty shell has one too.", "Energies are from the valence-band top, and states are counted down to −12 eV. A shell may have gaps between its marks, so its centre is a mean and needn't be a level. Weight in a distant band can pull a mark far out, and the centre too.", "The U lowers the filled states of the shell that it acts on and raises the empty ones, so these figures depend on its size.", "The shares of the highest filled and the lowest empty state are means over any states that are degenerate with them. Those within 0.3 eV can differ, since a flatter band nearby can outweigh that state.", "The rest of the states lies in shells that aren't named, such as most elements' outer s, or in no orbital, as between the atoms. Most metals' empty p shells aren't projected on, so their neighbours' counts and shares take in part of that weight.", "The remaining notes are on the crystal's structure and ground state.", "In our tests on oxides, the gap in r²SCAN with a U missed measured ones by 0.5 eV on average, and was about as often too wide as too narrow.", "r²SCAN+U can choose the wrong magnetic order, or give one to a crystal that really has none."], "caution": "Some of these results are doubtful; see the notes after them.", "values": {"filled_shells": {"Fe 3d": {"electrons_per_atom": 5.6, "centre_eV": -6.95, "lower_mark_eV": -8.8, "upper_mark_eV": -3.1}, "V 3d": {"electrons_per_atom": 3.0, "centre_eV": -2.03, "lower_mark_eV": -6.8, "upper_mark_eV": 0.0}, "P 3p": {"electrons_per_atom": 1.1, "centre_eV": -6.69, "lower_mark_eV": -10.1, "upper_mark_eV": -3.6}, "O 2p": {"electrons_per_atom": 5.1, "centre_eV": -4.37, "lower_mark_eV": -8.1, "upper_mark_eV": -2.0}}, "shares_within_0.3_eV_of_the_valence_band_top_percent": {"V 3d": 76, "O 2p": 21, "P 3p": 1, "the rest": 3}, "shares_within_0.3_eV_of_the_conduction_band_bottom_percent": {"Fe 3d": 72, "V 3d": 17, "O 2p": 8, "P 3p": 1, "the rest": 1}, "shares_of_the_highest_filled_state_percent": {"V 3d": 75, "O 2p": 22, "P 3p": 1, "the rest": 2}, "shares_of_the_lowest_empty_state_percent": {"Fe 3d": 90, "O 2p": 7, "P 3p": 1, "V 3d": 1, "the rest": 2}}, "structure": {"cell": {"a": 4.849, "b": 6.981, "c": 8.017, "alpha": 91.5, "beta": 90.49, "gamma": 112.46}, "sites": [["Mg", "1a", -0.1758, -0.0242, 0.0025], ["Fe", "1a", 0.5921, 0.9026, 0.4], ["V", "1a", 0.1623, 0.4607, 0.8789], ["P", "1a", -0.0253, 0.654, 0.2114], ["P", "1a", 0.2035, 0.1151, 0.6076], ["P", "1a", 0.5525, 0.2412, 0.0983], ["P", "1a", 0.7931, 0.7078, 0.7095], ["O", "1a", 0.1275, 0.6504, 0.0474], ["O", "1a", 0.1827, 0.6914, 0.3583], ["O", "1a", 0.2898, 0.3178, 0.7048], ["O", "1a", 0.2508, 0.2448, 0.0472], ["O", "1a", 0.467, 0.0583, 0.5681], ["O", "1a", 0.5314, 0.0464, 0.1869], ["O", "1a", 0.592, 0.6909, 0.861], ["O", "1a", 0.6475, 0.6966, 0.5419], ["O", "1a", 0.7135, 0.4284, 0.2262], ["O", "1a", 0.7459, 0.2461, 0.946], ["O", "1a", 0.8148, 0.8045, 0.2011], ["O", "1a", 0.9826, 0.581, 0.7164], ["O", "1a", 1.0033, 0.0952, 0.458], ["O", "1a", 1.0117, 0.951, 0.7489]], "relaxed_in": "r²SCAN+U (U = 2.5 eV on Fe and 1 eV on V)", "starting_structure": "a calculated one from the Alexandria database"}, "ground_state": {"method": "r²SCAN+U", "program": "our DFT code", "energy_above_hull_meV_per_atom": 37, "magnetic_order": "antiferromagnetic"}, "notes_on_the_results": {"notes": ["What a shell has below the lowest energy that is counted, as in the 2s bands of N, O and F, is left out, so its count can be short. That limit may run through a band here, so the marks and centres of P 3p may depend on it.", "The remaining notes are on the crystal's structure and ground state.", "The crystal's relaxation moved far from the starting structure.", "The electrons with a U may settle in several states, and this is the lowest that a search found in this cell."]}, "run_times": {"this_property": ["Our DFT code, r²SCAN+U single point with density of states (42 atoms, 36 k-points, 378-point k-mesh for the density of states, spin-polarised): 10 min on 16 vCPUs (AMD EPYC)."]}}